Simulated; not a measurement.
{"material": "Two layers of InSe, parallel, at +2% biaxial strain", "series": ["Two layers of InSe, parallel: the biaxial strain changes"], "method": "Plane-wave PAW DFT in VASP, with static nuclei and a dipole correction, for a free-standing stack. It's relaxed in r²SCAN+rVV10 at 380 eV and 9×9 k-points, and again in each of rev-vdW-DF2, optB86b-vdW and LDA, on that method's own lattice. The lattice is the lone layer's, with the stated strain (positive is tensile). HSE06-D3(BJ) gives single points on the r²SCAN+rVV10 structures, at 350 eV and 6×6 k-points. Levels are generalised Kohn–Sham ones, on the mesh and the lines of symmetry, or for HSE06 on its mesh and at the main method's edges and valleys. Spin–orbit coupling is left out unless it's named, and starts with spin were tried in r²SCAN+rVV10. Each layer's type of structure is assumed, and it may never have been made in that form. The whole upper layer is shifted along the cell's long diagonal, and at each shift only its mean place in the plane is held. Each stacking keeps its symmetry, which in the hollows is threefold. Barriers and stresses are read from a Fourier series through those energies and slopes. Real bilayers switch by moving their walls, so the barrier gives no coercive field. The FFT grids are set by hand, so that compared runs share them, and VASP warns wherever one is under its accurate size.", "definitions": "In the eclipsed stacking the facing anions lie over each other, and the hollow ones are a third and two thirds of the cell's long diagonal from it. A stacking's letters are its planes' sites from the bottom, with capitals for the anions and a space between layers. Two layers are parallel if the sites run the same way from the first plane of each to its second. The binding energy is against the layers alone on the same lattice, per area of one interface, and a spacing is between the facing planes of atoms. The potential's step is the electrostatic potential in the vacuum above less that below, and so is positive where the dipole points up. An electron's vacuum level is that much higher below than above. The polarisation is the dipole per area, which is ε₀ times the step. The moved electrons are those that cross the middle of a gap as the layers are put together.", "known_errors": ["Against measurements, r²SCAN+rVV10's mean absolute error, as a share of their mean, is 16% for the steps of BN's and four dichalcogenides' parallel stacks of 2 to 6 layers (chiefly Wang et al., arXiv:2108.07659, and Cao et al., arXiv:2407.20303; 14 values, mostly too low; 18% in changes between like cases, with 13 of 16 the right way; mark met); 2.8% for a BN bilayer's steps up to 1.7 GPa (arXiv:2609.30491; 5 values, mostly too high; 13% in changes between like cases, with 10 of 10 the right way; mark met); 6% for the splittings at K between the layers of WSe₂ (2 values; 36% in changes between like cases, with 1 of 1 the right way; mark met); 7% for bilayers' shear modes (10 values, mostly too low; 29% in changes between like cases, with 4 of 4 the right way; mark met); 6% for their breathing modes (7 values, mostly too low; 48% in changes between like cases, with 5 of 5 the right way; mark met); 51% for a shear wall's width in WS₂ (Weston et al., arXiv:1911.12664, who don't define it; 1 value, too high; mark missed); 0.3% for hexagonal layers' lattice constants, against their bulk crystals' (11 values, mostly too high; 2.2% in changes between like cases, with 53 of 53 the right way; mark met); 1.6% for the distances between layers' middles, against their bulk crystals' (13 values, mostly too high; 3.4% in changes between like cases, with 67 of 67 the right way; mark met). The marks are our own, and were set beforehand.", "Barriers and binding energies weren't checked against measurements. In an early sample of these bilayers, the bridge's energy differs from the RPA's by 6% (40 cases, and 30% at worst) in r²SCAN+rVV10, and by 77% (40 cases, mostly above, and 124% at worst) in HSE06-D3(BJ). Neither the RPA nor HSE06-D3(BJ) has its own spacings, on which that energy depends steeply.", "The LDA has no long-range dispersion. Its binding energies in an early sample of bilayers differ from r²SCAN+rVV10's by 34% (144 cases, mostly below, and 50% at worst).", "In an early sample, Quantum ESPRESSO differs from VASP by 7% (47 cases, mostly below, and at worst −9.9 against +1.9 mV) in the step, and 11% (56 cases, mostly below, and 18% at worst) in the bridge's energy. Each such percentage is the sum of the differences' sizes over the sum of the values'. A later case can differ by more than the sample's worst.", "A Janus layer's own step differs between the codes through Quantum ESPRESSO's potentials, which were made for PBE. In one MoSSe layer its step is 11% under VASP's with PseudoDojo's and 5% over with SG15's, while harder potentials move VASP's by under 2%.", "Band edges and gaps weren't checked against measurements. These methods' gaps, HSE06's included, are usually under a free layer's quasiparticle gap."], "layers_from_the_bottom": [{"layer": "InSe", "structure": "of GaSe's type", "r²SCAN+rVV10": {"own_lattice_constant_A": 4.005, "strain_percent": 2.0, "size_of_its_own_step_V": 0.0}}], "symmetry": "The two hollow stackings are each other's mirror images, with the same energy and opposite dipoles. So only the first is listed, and the bridge and the eclipsed stacking have no vertical dipole.", "lattice_constant_A": {"r²SCAN+rVV10": 4.085, "rev-vdW-DF2": 4.115, "optB86b-vdW": 4.102, "LDA": 4.03}, "binding_energy_in_the_lower_hollow_meV_per_A2": {"r²SCAN+rVV10": 14.75, "LDA": 10.86}, "stackings": {"first hollow": {"sites": "AbbA BccB", "spacing_A": {"r²SCAN+rVV10": 3.08, "rev-vdW-DF2": 2.971, "optB86b-vdW": 2.97, "LDA": 2.822}, "potential's_step_mV": {"r²SCAN+rVV10": 9.9, "rev-vdW-DF2": 3.5, "optB86b-vdW": 2.4, "LDA": 0.7, "HSE06-D3(BJ)": 11.8}, "upward_force_left_on_the_upper_layer_eV_per_A_per_cell": {"HSE06-D3(BJ)": -0.095}, "electrons_moved_up_1e12_per_cm2": {"r²SCAN+rVV10": [0.15]}, "rise_of_the_mean_potential_at_the_atoms_between_the_layers_mV": {"r²SCAN+rVV10": 8.7, "rev-vdW-DF2": 1.9, "rev-vdW-DF2 with spin–orbit coupling": 1.7, "optB86b-vdW": 1.1, "LDA": -2.5, "HSE06": 11.1}, "shear_mode_of_rigid_layers_per_cm": {"r²SCAN+rVV10": 13.5, "optB86b-vdW": 13.7, "LDA": 15.2}, "breathing_mode_of_rigid_layers_per_cm": {"r²SCAN+rVV10": 23.1, "rev-vdW-DF2": 23.3, "optB86b-vdW": 23.5, "LDA": 25.4}, "gap_eV": {"r²SCAN+rVV10": 1.169, "rev-vdW-DF2": 0.655, "rev-vdW-DF2 with spin–orbit coupling": 0.64, "optB86b-vdW": 0.726, "LDA": 0.74, "HSE06": 1.496}, "valence_and_conduction_edges_against_the_vacuum_above_eV": {"r²SCAN+rVV10": [-5.831, -4.662], "rev-vdW-DF2": [-5.761, -5.106], "rev-vdW-DF2 with spin–orbit coupling": [-5.738, -5.097], "optB86b-vdW": [-5.734, -5.008], "LDA": [-5.702, -4.962], "HSE06": [-6.041, -4.546]}, "their_places": {"r²SCAN+rVV10": ["0.15 of the way from Γ to K, with 51% and 49% on the layers from the bottom", "Γ, with 47% and 53% on the layers from the bottom"], "rev-vdW-DF2 with spin–orbit coupling": ["0.19 of the way from Γ to K, with 51% and 49% on the layers from the bottom", "Γ, with 47% and 53% on the layers from the bottom"], "HSE06": ["0.15 of the way from Γ to K, with 52% and 48% on the layers from the bottom", "Γ, with 47% and 53% on the layers from the bottom"]}}, "bridge": {"sites": "midway between the hollows", "energy_over_the_first_hollow_meV_per_cell": {"r²SCAN+rVV10": 21.9, "LDA": 25.12, "HSE06-D3(BJ)": 32.76}, "spacing_A": {"r²SCAN+rVV10": 3.229, "LDA": 2.989}, "upward_force_left_on_the_upper_layer_eV_per_A_per_cell": {"HSE06-D3(BJ)": -0.091}}, "eclipsed": {"sites": "AbbA AbbA", "energy_over_the_first_hollow_meV_per_cell": {"r²SCAN+rVV10": 95.75, "LDA": 94.1, "HSE06-D3(BJ)": 150.88}, "spacing_A": {"r²SCAN+rVV10": 3.902, "rev-vdW-DF2": 3.786, "optB86b-vdW": 3.775, "LDA": 3.713}, "upward_force_left_on_the_upper_layer_eV_per_A_per_cell": {"HSE06-D3(BJ)": -0.079}}}, "sliding_between_the_hollows": {"change_in_the_step_from_the_first_to_the_second_mV": {"r²SCAN+rVV10": -19.8, "rev-vdW-DF2": -6.9, "optB86b-vdW": -4.7, "LDA": -1.4, "HSE06-D3(BJ)": -23.7}, "half_the_change_in_polarisation_pC_per_m": {"r²SCAN+rVV10": 0.087, "rev-vdW-DF2": 0.031, "optB86b-vdW": 0.021, "LDA": 0.006, "HSE06-D3(BJ)": 0.105}, "methods_agree_on_that_change's_sign": "yes", "barrier_from_the_lower_hollow_meV_per_cell": {"r²SCAN+rVV10": 21.9, "LDA": 25.12}, "barrier_from_the_lower_hollow_meV_per_A2": {"r²SCAN+rVV10": 1.515, "LDA": 1.786}, "largest_shear_stress_out_of_the_lower_hollow_MPa": {"r²SCAN+rVV10": 325.0, "LDA": 395.0}}, "lone_wall_between_opposite_domains": {"model": "These are worked out from each method's sliding curve and the layer's stiffness, by the continuum Frenkel–Kontorova model of two flat sheets that share the strain, and not from a cell with a wall in it. A shear wall runs along the slip, and a tensile one across it. The width is the slip over its steepest gradient.", "layer's_C11_and_C12_N_per_m": {"r²SCAN+rVV10": [52.9, 13.4], "rev-vdW-DF2": [45.7, 10.5], "optB86b-vdW": [46.5, 11.0], "LDA": [51.1, 12.4]}, "shear_wall's_energy_eV_per_nm": {"r²SCAN+rVV10": 0.682, "optB86b-vdW": 0.664, "LDA": 0.729}, "shear_wall's_width_nm": {"r²SCAN+rVV10": 3.37, "optB86b-vdW": 3.13, "LDA": 3.02}, "tensile_wall's_energy_eV_per_nm": {"r²SCAN+rVV10": 1.115, "optB86b-vdW": 1.074, "LDA": 1.185}, "tensile_wall's_width_nm": {"r²SCAN+rVV10": 5.51, "optB86b-vdW": 5.07, "LDA": 4.92}}, "r²SCAN+rVV10_along_the_long_diagonal": {"shift_from_the_eclipsed_stacking_A": [0.0, 1.179, 2.359, 2.948, 3.538], "energy_meV_per_cell": [95.75, 62.75, 0.0, 12.52, 21.9], "spacing_A": [3.902, 3.557, 3.08, 3.162, 3.229], "potential's_step_mV": [0.0, 2.3, 9.9, 6.9, 0.0]}, "r²SCAN+rVV10_structure_in_the_first_hollow": {"cell_A": [[3.5379, -2.0426, 0.0], [3.5379, 2.0426, 0.0], [0.0, 0.0, 28.0]], "fractional_positions": {"Se": "0.0000 0.0000 0.2571; 0.0000 0.0000 0.4450; 0.3333 0.3333 0.5550; 0.3333 0.3333 0.7429", "In": "0.3333 0.3333 0.3012; 0.3333 0.3333 0.4009; 0.6667 0.6667 0.5991; 0.6667 0.6667 0.6988"}}, "run_times": ["r²SCAN+rVV10 relaxation in VASP, 8 runs (4 to 8 atoms): 131 to 748 s each on 8 vCPUs (AMD EPYC, Intel Xeon).", "r²SCAN+rVV10 relaxation in VASP, 4 runs (8 atoms): 582 to 1,063 s each on 16 vCPUs (AMD EPYC, Intel Xeon).", "r²SCAN+rVV10 single point and bands in VASP (8 atoms): 280 s on 16 vCPUs (AMD EPYC).", "r²SCAN+rVV10 single points in VASP (8 atoms): 854 s on 8 vCPUs (AMD EPYC).", "rev-vdW-DF2 relaxation in VASP, 10 runs (4 to 8 atoms): 60 to 485 s each on 8 vCPUs (AMD EPYC, Intel Xeon).", "rev-vdW-DF2 single point and bands in VASP (8 atoms): 164 s on 16 vCPUs (AMD EPYC).", "rev-vdW-DF2 single point and bands with spin–orbit coupling in VASP (8 atoms): 371 s on 32 vCPUs (AMD EPYC).", "rev-vdW-DF2 single points in VASP (8 atoms): 538 s on 8 vCPUs (AMD EPYC).", "optB86b-vdW relaxation in VASP, 10 runs (4 to 8 atoms): 39 to 396 s each on 8 vCPUs (AMD EPYC, Intel Xeon).", "optB86b-vdW single point and bands in VASP (8 atoms): 108 s on 16 vCPUs (AMD EPYC).", "optB86b-vdW single points in VASP (8 atoms): 339 s on 8 vCPUs (Intel Xeon).", "LDA relaxation in VASP, 10 runs (4 to 8 atoms): 28 to 273 s each on 8 vCPUs (AMD EPYC, Intel Xeon).", "LDA single point and bands in VASP (8 atoms): 109 s on 16 vCPUs (AMD EPYC).", "LDA single points in VASP (8 atoms): 254 s on 8 vCPUs (AMD EPYC).", "HSE06-D3(BJ) single point in VASP, 3 runs (8 atoms): 490 to 1,094 s each on 32 vCPUs (AMD EPYC, Intel Xeon).", "r²SCAN+rVV10 single points with spin in VASP (8 atoms): 926 s on 8 vCPUs (AMD EPYC).", "r²SCAN+rVV10 single points of the layers, together and alone, in VASP (8 atoms): 308 s on 8 vCPUs (AMD EPYC)."]}